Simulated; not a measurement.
{"formula": "Cu2PtGa", "space_group": "Pmmn", "property": "relaxed structure and formation energy", "method": {"name": "r²SCAN", "program": "our DFT code", "known_error": "On alloys and other crystals with few anions or none in our tests, it missed measured formation enthalpies by 0.05 eV per atom and volumes by 1.5% on average. Its competing phases and elements may have used any of our builds. Put on one zero, their energies agreed within 0.13 meV per atom in nine of ten, but about one magnetic run in fifty ended in another state."}, "notes": ["A learned potential took the relaxation's first steps, and DFT finished it. No distortion of lower symmetry was looked for, except any that an order of spins or orbitals brings, so the crystal may be unstable against one.", "The values with spin–orbit coupling rest on a further run, with no atom moved. All the others leave it out. In our tests on six compounds, our DFT code and VASP differed by 0.01 eV per atom on average in the coupling's effect on the formation energy.", "The hull is built from a list of measured and predicted phases of these elements, in the same method. Most of those were relaxed by a learned potential and then loosely by DFT, which in a few left the potential's cell as it was.", "In our tests the cohesive energies of 22 transition metals missed by 0.4 eV per atom on average, and a compound carries its elements' errors in proportion.", "The states at the Fermi level are averaged over about 0.1 eV.", "The formation energy is relative to fcc Cu, fcc Pt and α-Ga."], "caution": "Some of these results are doubtful; see the notes after them.", "structure": {"origin_choice": 2, "cell": {"a": 4.232, "b": 5.196, "c": 4.773}, "sites": [["Cu", "4e", 0.25, 0.001, 0.145], ["Pt", "2a", 0.25, 0.25, 0.6458], ["Ga", "2b", 0.25, 0.75, 0.6711]], "relaxed_in": "r²SCAN", "before_relaxation": {"source": "a calculated one from the Open Quantum Materials Database", "space_group": "Pmmn", "origin_choice": 2, "cell": {"a": 4.275, "b": 5.226, "c": 4.841}, "sites": [["Cu", "4e", 0.25, 0.0014, 0.144], ["Pt", "2a", 0.25, 0.25, 0.6464], ["Ga", "2b", 0.25, 0.75, 0.666]]}}, "values": {"formation_energy_eV_per_atom": -0.328, "energy_above_hull_meV_per_atom": 26, "cohesive_energy_eV_per_atom": 4.41, "band_gap_eV": 0.0, "states_at_fermi_level_per_eV_per_atom": 0.28, "unenhanced_sommerfeld_coefficient_mJ_per_K2_per_mol_of_atoms": 0.67, "density_g_per_cm3": 12.4, "volume_Å3_per_atom": 13.12, "magnetic_order": "none", "formation_energy_with_spin_orbit_eV_per_atom": -0.311, "band_gap_with_spin_orbit_eV": 0.0, "states_at_fermi_level_with_spin_orbit_per_eV_per_atom": 0.3, "dimensions_of_bonding": 3, "is_polar": false, "nearest_neighbours_Å": {"Cu–Cu": 2.53, "Pt–Ga": 2.6}, "neighbours": {"Cu": "4 Cu (2 at 2.53, 1 at 2.59 and 1 at 2.61 Å), 4 Ga (1 at 2.61, 2 at 2.63 and 1 at 2.83 Å) and 4 Pt (2 at 2.68, 1 at 2.71 and 1 at 2.72 Å) [anticuboctahedron]", "Pt": "4 Ga at 2.60 Å and 8 Cu (4 at 2.68, 2 at 2.71 and 2 at 2.72 Å) [anticuboctahedron]", "Ga": "4 Pt at 2.60 Å and 8 Cu (2 at 2.61, 4 at 2.63 and 2 at 2.83 Å) [anticuboctahedron]"}, "shortest_distances_of_other_pairs_Å": {"Pt–Pt": 3.63, "Ga–Ga": 3.73}, "lowest_mixture_of_other_formulas": [{"formula": "PtGa", "space_group": "P6_3/mmc", "share_of_atoms": 0.5, "formation_energy_eV_per_atom": -0.708, "structure_is_from": "Alexandria"}, {"formula": "Cu", "share_of_atoms": 0.5}], "energy_above_that_mixture_meV_per_atom": 26}, "notes_on_the_results": {"notes": ["Another structure of this formula, one from Alexandria in space group I-4m2, lies 12 meV per atom below the crystal. That structure has a formation energy of −0.340 eV per atom and 13.1 Å³ per atom, and is listed with 4 atoms in its primitive cell. On its own mesh of k-points, that structure's gap is zero in r²SCAN.", "No lower state came from starting with parallel or opposed spins."]}, "run_times": {"relaxation_and_ground_state": ["The learned potential PET-MAD, first guess at the structure, which DFT may not use (8 atoms): 17 s on 4 vCPUs (AMD EPYC).", "Our DFT code, r²SCAN single point, 9 runs (8 atoms): from 7 s (300 k-points, light settings) to 22 s (300 k-points, spin-polarised, light settings) on 4 vCPUs (Intel Xeon), summing to 2.5 min.", "Our DFT code, r²SCAN single point, 4 runs (16 atoms, spin-polarised, light settings): from 9 s (168 k-points) to 27 s (192 k-points) on 16 vCPUs, summing to 70 s.", "Our DFT code, r²SCAN relaxation, 2 runs (8 atoms): 7 s (360 k-points, 5 steps) and 16 s (864 k-points, 4 steps) on 16 vCPUs.", "Our DFT code, r²SCAN single point with band energies (8 atoms, 420 k-points, bands at 360 k-points): 6 s on 16 vCPUs (AMD EPYC).", "Our DFT code, r²SCAN single point with density of states (8 atoms, 216 k-points, 1,728-point k-mesh for the density of states): 8 s on 16 vCPUs (AMD EPYC).", "Our DFT code, r²SCAN+SOC single point with density of states (8 atoms, 216 k-points, 1,728-point k-mesh for the density of states): 26 s on 16 vCPUs (Intel Xeon).", "Together these used 47 vCPU-minutes."]}}